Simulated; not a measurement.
{"step": "Zr(CH3C(CH2)CH3)Br3* → ZrBr3* + CH3C(CH2)CH3*", "face": "D0₂₃-ZrAl₃(110)", "about": "Part of a network of reactions for the thermal atomic layer deposition of ZrAl3 on itself. The slab was cut from the crystal at rev-vdW-DF2's lattice (a = 4.007, c = 17.296 Å), and is 8.6 Å thick, with its lowest 57% of atoms held and Al outermost. In rev-vdW-DF2 it had the lowest surface energy of 26 endings of 5 low-index faces that aren't polar, each in its smallest cell, at chemical potentials midway between those of the film's equilibria with its two neighbouring solids. In rev-vdW-DF2's tests of this slab with Cl, CO and an adatom, a finer k-mesh than the energies' moved an energy of adsorption by up to 0.03 eV (1.9%), a wider cell (where the site was the same) by 0.01 eV (0.7%), and more held layers by 0.05 eV (3.6%), where the percentages are of those energies' mean size. The film is taken to be this form of the crystal, though it may grow in another, or be amorphous.", "method": "Plane-wave PAW DFT in our DFT code. rev-vdW-DF2 made the structures and vibrations, from starts that learned potentials proposed, and r²SCAN+rVV10, optB88-vdW and RPBE are single points on those structures. optB88-vdW is close kin to rev-vdW-DF2, so their agreement shows little, and RPBE has no dispersion, so it binds large fragments too weakly. A star marks what is adsorbed. Each fragment is alone in its cell on a clean face, where a film that grows is crowded and rough. Energies are electronic, with no zero-point energy unless they say so. The slab is Al66Zr18, with its lowest 48 atoms held, in a cell of 1.47 nm² by 27.5 Å, with a dipole correction. Its k-mesh is 2×2 shifted for structures and 3×3 shifted for energies, which are extrapolated from a Gaussian smearing of 0.2 eV. Each energy had a search for lower electronic states. rev-vdW-DF2's also tested for a magnet, and the other methods have spin only where it found one. Wavenumbers are with the slab held still, so by the reduced mass the stretch of a bond to one of its atoms is too low, by up to about half where that atom is much the lighter. Reactants and products are each at their lowest found, and apart, from runs that aren't among those timed here. Atoms count as bonded within 1.22 times the sum of their covalent radii plus 0.1 Å, and hollows of different stacking aren't told apart.", "search": "The learned potential PET-MAD began 32 scans, and refined the lowest, which it also tried at 24 other places. Another learned potential climbed from 32 copies of the lowest tops. DFT tried 3 of the lowest paths, and a lower one may exist. Moves between sites and conformers are taken to be faster than the step. One calculator jumped between all these structures, which is the likely cause of any warning on its trajectory's energy.", "known_errors": ["Against 15 barriers of small molecules on Ru, Rh, Ir and NiAl, derived from measurements (three are those of functionals that match molecular beams, one of them RPBE), the mean absolute error was 0.41 eV (46% of the mean size) in rev-vdW-DF2, 0.50 (55%) in r²SCAN+rVV10, 0.35 (39%) in optB88-vdW and 0.16 (18%) in RPBE. On average rev-vdW-DF2 put the 7 from the gas 0.56 eV (77%) too low, the 5 splittings on the surface 0.29 eV (31%) too low and the 3 recombinations 0.28 eV (22%) too high. In rev-vdW-DF2, 29 differences between them of over 0.2 eV (0.87 on average) were 58% off, and 86% had the right sign. So rev-vdW-DF2 missed our pass mark (0.2 eV and 25%, with differences under 50% off and 85% right in sign). RPBE met it. Trends between faces are barely tested. No measured case had a halogen, a precursor or a large ligand, or was on Mo or a silicide.", "In all 26 whole reactions that were checked against tabulated enthalpies (of metal halides, carbonyls and RuO₄), all four methods put the way from the gaseous precursor to the film too far uphill, by a mean 1.6 to 1.9 eV a molecule (47% to 57% of the mean size). Their spread doesn't show this error, and how it's shared among the steps is unknown.", "A random 162 steps were searched again on PET-MAD alone, about three times as hard and from another seed. In rev-vdW-DF2 its top was over 0.1 eV lower (about 14% of a typical barrier) in 24, and that much higher in 11. Only 10 of the lower ones were converged saddles that lead to the products, and those were at most 0.5 eV lower.", "As a test of the program alone, VASP made r²SCAN+rVV10 single points on the same structures for 1099 steps of smaller fragments without spin. Its barriers differed from our DFT code's by a mean 0.004 eV (0.6% of their mean size), and by at most 0.03."], "outcome": "The top is a saddle that was converged on DFT's forces, with a negative curvature along its mode. DFT relaxations from its two sides gave the structures before and after it. Those could stop at 0.05 eV/Å, so either may be a shelf and no true minimum.", "top_above_the_reactants_eV": {"r²SCAN+rVV10": 1.23, "optB88-vdW": 1.09, "RPBE": 0.99}, "reaction_energy_eV": {"rev-vdW-DF2": 0.4, "r²SCAN+rVV10": 0.55, "optB88-vdW": 0.37, "RPBE": 0.12, "range": "0.43 eV, 119% of their mean size (0.18 eV without RPBE)", "signs": "agree"}, "rates": {"about": "By transition-state theory, at kT/h over the highest in free energy of the top and the two sides, with no tunnelling, diffusion or count of equivalent paths. Where two fragments meet, a constant is per site, and is to be multiplied by both coverages. The adsorbate's atoms vibrate harmonically on a rigid slab, with imaginary modes and those under 50 cm⁻¹ raised to that, which understates the entropy of what is loosely bound.", "°C": [200, 300, 400], "forward": {"rev-vdW-DF2_zero_point_change_to_the_top_eV": -0.03, "rev-vdW-DF2_prefactor_over_the_top_at_300_°C_per_s": "2.6e+13", "log10_rate_constant_per_s": {"rev-vdW-DF2": [1.8, 3.8, 5.3], "r²SCAN+rVV10": [0.5, 2.8, 4.4], "optB88-vdW": [2.0, 4.0, 5.5], "RPBE": [3.1, 4.9, 6.2], "range": [2.6, 2.1, 1.8], "range_without_RPBE": [1.5, 1.2, 1.1]}}, "backward": {"rev-vdW-DF2_zero_point_change_to_the_top_eV": -0.03, "rev-vdW-DF2_prefactor_over_the_top_at_300_°C_per_s": "5.9e+12", "log10_rate_constant_per_s": {"rev-vdW-DF2": [5.3, 6.7, 7.6], "r²SCAN+rVV10": [5.8, 7.0, 7.9], "optB88-vdW": [5.4, 6.7, 7.6], "RPBE": [3.7, 5.3, 6.5], "range": [2.1, 1.7, 1.4], "range_without_RPBE": [0.5, 0.3, 0.3]}}}, "in_rev-vdW-DF2": {"apart": {"Zr(CH3C(CH2)CH3)Br3*": "Zr to 4 Al and 1 Zr; Br to 1 Al (×3); C to 1 Al (×2)", "ZrBr3*": "Zr to 4 Al and 1 Zr; Br to 1 Al (×3)", "CH3C(CH2)CH3*": "C to 1 Al (×2)"}, "along_the_path": {"before": {"eV_against_the_top_on_the_structures_mesh": -0.61, "parting_Zr1–C5_Å": 2.57, "bonded": "Zr to 5 Al; Br to 1 Al (×3); C to 1 Al (×2)"}, "top": {"eV_against_the_top_on_the_structures_mesh": 0.0, "parting_Zr1–C5_Å": 4.08, "bonded": "Zr to 5 Al; Br to 1 Al (×3); C to 1 Al (×2)"}, "after": {"eV_against_the_top_on_the_structures_mesh": -0.2, "parting_Zr1–C5_Å": 4.34, "bonded": "Zr to 5 Al; Br to 1 Al (×3); C to 1 Al and 1 Zr; H to 1 Zr; C to 1 Al"}}, "at_the_top": {"bonds_to_the_slab_Å": {"Zr1–Al(s)": [2.82, 2.96, 2.99, 3.01, 3.11], "Br2–Al(s)": [2.71], "Br3–Al(s)": [2.68], "Br4–Al(s)": [2.71], "C5–Al(s)": [2.08], "C8–Al(s)": [2.06]}, "own_bonds_Å": {"Zr1–Br2": 2.65, "Zr1–Br3": 2.65, "Zr1–Br4": 2.66, "C5–C8": 1.53, "C8–C9": 1.53, "C8–C13": 1.52}, "bader_charge_e": -1.83, "bader_charges_e": {"Zr1": 1.41, "Br2": -0.66, "Br3": -0.68, "Br4": -0.66, "C5": -0.62, "C8": -0.51, "C9": 0.02, "C13": 0.01}, "work_function_eV": {"clean": 4.21, "with_it": 4.49}, "largest_move_of_a_slab_atom_Å": 0.29, "wavenumbers_cm-1": "76i 34 44 46 52 57 71 75 86 92 117 123 173 186 192 198 218 257 260 302 368 415 512 545 779 919 928 965 977 997 1074 1155 1177 1335 1352 1371 1413 1423 1432 1438 2859 2870 2881 2909 2945 2955 2976 3000", "structure_Å": "Zr1 0.00 0.00 1.42; Br2 -0.64 2.20 2.75; Br3 -0.10 -2.46 2.41; Br4 2.48 0.16 2.37; C5 -4.03 0.54 1.79; H6 -4.80 1.28 1.52; H7 -3.48 0.95 2.66; C8 -4.67 -0.82 2.06; C9 -6.06 -0.66 2.67; H10 -6.56 -1.64 2.83; H11 -6.72 -0.05 2.04; H12 -5.99 -0.16 3.66; C13 -3.79 -1.68 2.96; H14 -4.25 -2.67 3.16; H15 -2.80 -1.86 2.52; H16 -3.64 -1.18 3.94; Al(s) -0.20 -0.04 -1.39; Al(s) -2.71 0.45 0.18; Al(s) -0.75 2.52 0.06; Al(s) 0.35 -2.62 -0.23; Al(s) 2.43 -0.55 -0.24; Al(s) -4.72 -1.68 0.18"}}, "run_times": ["a search for a fragment's poses with the learned potential PET-MAD (100 atoms): 1,116 s on 16 vCPUs (AMD EPYC).", "a search for a step's saddles with the learned potential PET-MAD (100 atoms): 1,466 s on 16 vCPUs (Intel Xeon).", "rev-vdW-DF2 search for a saddle and its ends in our DFT code, with the learned potential PET-MAD choosing the steps, 2 runs (100 atoms): 1,160 to 1,410 s each on 16 vCPUs (Intel Xeon).", "rev-vdW-DF2 relaxation of a slab in our DFT code (84 atoms): 34 s on 16 vCPUs (Intel Xeon).", "rev-vdW-DF2 single point on a slab in our DFT code, with a search for lower electronic states, 3 runs (84 to 100 atoms): 20 to 343 s each on 16 vCPUs (AMD EPYC).", "r²SCAN+rVV10 single point on a slab in our DFT code, with a search for lower electronic states, 2 runs (84 to 100 atoms): 112 to 307 s each on 16 vCPUs (AMD EPYC, Intel Xeon).", "optB88-vdW single point on a slab in our DFT code, with a search for lower electronic states, 2 runs (84 to 100 atoms): 51 to 71 s each on 16 vCPUs (AMD EPYC).", "RPBE single point on a slab in our DFT code, with a search for lower electronic states, 2 runs (84 to 100 atoms): 30 to 41 s each on 16 vCPUs (AMD EPYC).", "searches for saddles and their ends with a learned potential, and not DFT (100 atoms): 29 s on one shared H100.", "rev-vdW-DF2 force constants of an adsorbate by finite differences in our DFT code, 3 runs (100 atoms): 491 to 1,527 s each on 16 vCPUs (AMD EPYC, Intel Xeon)."]}